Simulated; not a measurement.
{"formula": "Mg2Cd2TeSe3", "space_group": "C2", "property": "Seebeck coefficient against doping and temperature", "of": {"carriers": "electrons"}, "method": {"name": "Boltzmann equation at a constant relaxation time, on r²SCAN's bands with spin–orbit coupling and without rVV10", "program": "The DFT code and BoltzTraP2 26.3.1"}, "notes": ["BoltzTraP2 interpolated the bands from 218 k-points that symmetry leaves distinct, and misses further points near the edges by about 1 meV.", "Each mass is that of one parabolic band with as many electrons and the same conductivity or Seebeck coefficient.", "The values without an axis are for grains of all orientations side by side. In so low a symmetry the axes are the conductivity's principal ones, which are found anew at each doping and temperature.", "While one sign of carrier conducts, the coefficient depends on how the relaxation time changes with energy, and not on its length. The second set of values has scattering in proportion to the density of states, which in doped crystals missed measurements by more, nearly always falling short, and sometimes had the wrong sign.", "The highest power factor is sought among the dopings of 10¹⁷ to 10²¹ per cm³ that give the coefficient the carriers' own sign, and leave the Fermi level within 0.5 eV of the gap.", "Doping only moves the Fermi level in the static crystal's bands, which is crude at 10²¹ per cm³. Phonon drag and polarons are left out, and whether the crystal can be so doped or so heated isn't calculated.", "The remaining notes are on the crystal's structure and ground state.", "The gap in r²SCAN+rVV10 is typically 20 to 30% too narrow, by our tests.", "With spin–orbit coupling a gap in r²SCAN+rVV10 is usually too narrow, so it needn't be nearer the real one than the gap without."], "caution": "Some of these results are doubtful; see the notes after them.", "structure": {"cell": {"a": 13.672, "b": 6.128, "c": 6.129, "beta": 116.44}, "sites": [["Mg", "4c", 0.132, 0, 0.3975], ["Cd", "4c", 0.128, 0.4753, 0.8691], ["Te", "2a", 0, 0.7496, 0], ["Se", "2b", 0, 0.2245, 0.5], ["Se", "4c", 0.25, 0.2359, 0.2595]], "relaxed_in": "r²SCAN+rVV10", "starting_structure": "a calculated one from the Open Quantum Materials Database"}, "values": {"net_doping_per_cm3": [1e+18, 1e+19, 1e+20, 1e+21], "seebeck_coefficient_microvolt_per_K": {"300 K": [-272, -106, -28, null], "600 K": [-363, -178, -56, null], "900 K": [-418, -228, -83, null]}, "seebeck_coefficient_with_scattering_by_density_of_states_microvolt_per_K": {"300 K": [-222, -70, -10, null], "600 K": [-308, -128, -21, null], "900 K": [-360, -172, -36, null]}, "seebeck_coefficient_by_axis_microvolt_per_K": {"best conducting": {"300 K": [-272, -106, -28, null], "600 K": [-362, -177, -56, null], "900 K": [-418, -227, -82, null]}, "second": {"300 K": [-272, -106, -28, null], "600 K": [-363, -178, -56, null], "900 K": [-419, -228, -83, null]}, "third": {"300 K": [-272, -106, -28, null], "600 K": [-363, -178, -56, null], "900 K": [-419, -228, -83, null]}}, "conductivity_over_relaxation_time_1e18_per_ohm_m_s": {"300 K": [0.15, 1.5, 11, null], "600 K": [0.14, 1.4, 11, null], "900 K": [0.13, 1.3, 11, null]}, "conductivity_over_relaxation_time_by_axis_1e18_per_ohm_m_s": {"best conducting": {"300 K": [0.16, 1.5, 11, null], "600 K": [0.15, 1.4, 11, null], "900 K": [0.14, 1.3, 11, null]}, "second": {"300 K": [0.15, 1.4, 11, null], "600 K": [0.14, 1.4, 11, null], "900 K": [0.13, 1.3, 11, null]}, "third": {"300 K": [0.15, 1.4, 11, null], "600 K": [0.14, 1.4, 11, null], "900 K": [0.13, 1.3, 11, null]}}, "fermi_level_above_the_conduction_band_bottom_eV": {"300 K": [-0.01, 0.09, 0.37, null], "600 K": [-0.09, 0.06, 0.36, null], "900 K": [-0.18, 0.02, 0.35, null]}, "conductivity_mass_in_electron_masses": {"300 K": [0.18, 0.19, 0.25, null], "600 K": [0.2, 0.2, 0.26, null], "900 K": [0.21, 0.22, 0.27, null]}, "seebeck_mass_in_electron_masses": {"300 K": [0.18, 0.18, 0.2, null], "600 K": [0.18, 0.18, 0.2, null], "900 K": [0.19, 0.19, 0.21, null]}, "highest_power_factor_over_relaxation_time_1e10_W_per_m_K2_s": {"300 K": 1.7, "600 K": 4.6, "900 K": 8.2}, "doping_at_that_power_factor_per_cm3": {"300 K": 6e+18, "600 K": 2e+19, "900 K": 4e+19}, "seebeck_coefficient_at_that_power_factor_microvolt_per_K": {"300 K": -134, "600 K": -136, "900 K": -135}, "gap_of_these_bands_eV": 1.87}, "ground_state": {"method": "r²SCAN+rVV10", "program": "dft", "energy_above_hull_meV_per_atom": 49, "magnetic_order": "none"}, "notes_on_the_results": {"notes": ["The bands have a gap of 1.87 eV, against a gap of 2.02 eV without spin–orbit coupling.", "Within 0.3 eV of their bottom, the conduction bands have minima at Γ (one valley).", "A null Seebeck coefficient at one doping is where the Fermi level would lie over 0.5 eV beyond the gap, which wasn't calculated."], "on_the_method": {"known_error": "In our only tests with gaps over 1 eV in r²SCAN, on three oxides and TiCoSb, whose gaps reach 2.2 eV, it fell short of all 14 measured coefficients, typically by a third."}}, "run_times": {"this_property": ["r²SCAN single point, 2 runs (8 atoms): 8 s (36 k-points) and 30 s (200 k-points) on 4 vCPUs.", "r²SCAN single point with band energies (8 atoms, 36 k-points, bands at 106 k-points): 9 s on 16 vCPUs (AMD EPYC).", "r²SCAN single point with band energies (8 atoms, 36 k-points, bands at 5 k-points): 13 s on 4 vCPUs (Intel Xeon 6975P-C).", "r²SCAN+SOC single point with band energies, 3 runs (8 atoms, 36 k-points): from 26 s (bands at 40 k-points) to 61 s (bands at 139 k-points) on 16 vCPUs (AMD EPYC), summing to 1.9 min.", "r²SCAN+SOC single point with band energies (8 atoms, 36 k-points, bands at 5 k-points): 39 s on 4 vCPUs (AMD EPYC).", "BoltzTraP2, band interpolation and Boltzmann transport (8 atoms, 14 bands, 218 irreducible k-points): 17 s on 4 vCPUs (AMD EPYC).", "BoltzTraP2, band interpolation and search for valleys (8 atoms, 14 bands, 218 irreducible k-points): 11 s on 4 vCPUs (AMD EPYC).", "Together these used 41 vCPU-minutes."]}}